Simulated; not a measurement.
{"series": "Capture at the (+2/+1) level of defects on a site of Al in rhombohedral LaAlO₃", "what_changes": "the atom that is put in", "about": "These values are gathered from the members' own records, and the series may have further members that aren't given here. A pair of members is compared in the methods that have both. The methods disagree on it if two put it in opposite orders, each by more than any stated margin, and it's otherwise too close to tell if one is within that margin. Signs are counted likewise. A percentage is null where the mean size is within the margin. Agreement between methods doesn't show that they're right.", "quantities": [{"quantity": "the level above the valence band, in eV", "methods_and_checks": ["DFT, in supercells of 120 to 224 sites, with the screened hybrid HSE06, r²SCAN with 1/ε∞ of exact exchange (DD-r²SCAN), the middle-range hybrid HISS and plain r²SCAN. Each has its own band edges and its own curves, along the line between the two charges' minima. A small v is a vacancy. HSE06's levels passed their lab check, missing 55 measured ones, mostly in Si, Ge and GaN, by 0.13 eV on average (10% of the gap), while HISS's and r²SCAN's failed it. HSE06's differences within a host missed by 0.14 eV, nearly their own mean size, its only three in oxides were about 0.4 eV too shallow, and no gate oxide or silicon nitride was checked."], "members": [{"member": "v_Al", "note": "Its own record has further notes. It's outside the gap in r²SCAN. The search for starts, in HSE06 or r²SCAN, met a state well under its own lowest v_Al(+2), at this charge or another, in which the host had rearranged further or another defect had formed. That state wasn't taken as a start. The search for starts, in HSE06 or r²SCAN, met a state well under its own lowest v_Al(+1), at this charge or another, in which the host had rearranged further or another defect had formed. That state wasn't taken as a start.", "HSE06": 0.61, "DD-r²SCAN": 1.08, "HISS": 1.07, "r²SCAN": 0.0}, {"member": "Mg_Al", "note": "Its own record has further notes.", "HSE06": 0.14, "DD-r²SCAN": 0.52, "HISS": 0.45}, {"member": "V_Al", "note": "Its own record has further notes.", "HSE06": 1.58, "DD-r²SCAN": 1.83, "HISS": 1.57, "r²SCAN": 1.39}, {"member": "Cr_Al", "note": "Its own record has further notes.", "HSE06": 0.43, "DD-r²SCAN": 0.58, "HISS": 0.41}, {"member": "Fe_Al", "note": "Its own record has further notes.", "HSE06": 0.87, "DD-r²SCAN": 1.29, "HISS": 0.9, "r²SCAN": 0.71}, {"member": "Cu_Al", "note": "Its own record has further notes. It's outside the gap in r²SCAN.", "HSE06": 0.15, "DD-r²SCAN": 0.4, "HISS": 0.33, "r²SCAN": -0.01}, {"member": "Zn_Al", "note": "Its own record has further notes.", "DD-r²SCAN": 0.62, "HISS": 0.55}, {"member": "Sb_Al", "note": "+1 is never the stable charge.", "HSE06": 4.91, "DD-r²SCAN": 5.61, "HISS": 5.82, "r²SCAN": 4.16}, {"member": "Bi_Al", "note": "+1 is never the stable charge.", "HSE06": 3.05, "DD-r²SCAN": 3.59, "HISS": 3.76, "r²SCAN": 2.28}]}, {"quantity": "the mean of the two charges' relaxation energies, in eV", "methods_and_checks": ["DFT, in supercells of 120 to 224 sites, with the screened hybrid HSE06, r²SCAN with 1/ε∞ of exact exchange (DD-r²SCAN), the middle-range hybrid HISS and plain r²SCAN. Each has its own band edges and its own curves, along the line between the two charges' minima. A small v is a vacancy. These missed their lab check: 20 in HSE06, mostly in GaN, were too large by 0.17 eV on average (53% of their mean), as an offset and not a factor, though changes within a host were good to 28%."], "members": [{"member": "v_Al", "note": "Its own record has further notes. HSE06's, DD-r²SCAN's and r²SCAN's rest on an extended curve.", "HSE06": 1.25, "DD-r²SCAN": 1.38, "r²SCAN": 0.71}, {"member": "Mg_Al", "note": "Its own record has further notes. HSE06's, DD-r²SCAN's and HISS's rest on an extended curve.", "HSE06": 1.1, "DD-r²SCAN": 1.16}, {"member": "V_Al", "note": "Its own record has further notes.", "HSE06": 0.93, "DD-r²SCAN": 0.97, "HISS": 1.02, "r²SCAN": 0.82}, {"member": "Cr_Al", "note": "Its own record has further notes.", "HSE06": 0.86, "DD-r²SCAN": 0.9, "HISS": 0.97, "r²SCAN": 0.71}, {"member": "Fe_Al", "note": "Its own record has further notes.", "HSE06": 0.74, "DD-r²SCAN": 0.75, "HISS": 0.8, "r²SCAN": 0.65}, {"member": "Cu_Al", "note": "Its own record has further notes.", "DD-r²SCAN": 0.84, "HISS": 0.93, "r²SCAN": 0.58}, {"member": "Zn_Al", "note": "Its own record has further notes. HISS's rests on an extended curve.", "HISS": 0.95}, {"member": "Sb_Al", "note": "+1 is never the stable charge. HSE06's, DD-r²SCAN's, HISS's and r²SCAN's rest on an extended curve.", "HSE06": 1.65, "DD-r²SCAN": 1.74, "HISS": 1.82, "r²SCAN": 1.54}, {"member": "Bi_Al", "note": "+1 is never the stable charge.", "DD-r²SCAN": 1.43, "HISS": 1.51, "r²SCAN": 1.25}]}, {"quantity": "the classical barrier to capturing an electron, in eV, where the level is in the gap and the curves give one under 2.5", "methods_and_checks": ["DFT, in supercells of 120 to 224 sites, with the screened hybrid HSE06, r²SCAN with 1/ε∞ of exact exchange (DD-r²SCAN), the middle-range hybrid HISS and plain r²SCAN. Each has its own band edges and its own curves, along the line between the two charges' minima. A small v is a vacancy. These missed their lab check: half of 16 in HSE06 were 0.12 to 2.3 eV where the measured activation energy is under 0.09, so a high one doesn't show that the real capture is slow."], "members": [{"member": "v_Al", "note": "Its own record has further notes. HSE06's, DD-r²SCAN's and HISS's rest on an extended curve."}, {"member": "Mg_Al", "note": "Its own record has further notes. HSE06's is over 2.5. HISS's rests on an extended curve."}, {"member": "V_Al", "note": "Its own record has further notes. HSE06's and r²SCAN's rest on an extended curve."}, {"member": "Cr_Al", "note": "Its own record has further notes. HSE06's is over 2.5."}, {"member": "Fe_Al", "note": "Its own record has further notes. HSE06's is over 2.5."}, {"member": "Cu_Al", "note": "Its own record has further notes. HSE06's is over 2.5."}, {"member": "Zn_Al", "note": "Its own record has further notes."}, {"member": "Sb_Al", "note": "+1 is never the stable charge. HSE06's, DD-r²SCAN's, HISS's and r²SCAN's rest on an extended curve."}, {"member": "Bi_Al", "note": "+1 is never the stable charge. r²SCAN's rests on an extended curve."}]}, {"quantity": "the classical barrier to capturing a hole, in eV, where the level is in the gap and the curves give one under 2.5", "methods_and_checks": ["DFT, in supercells of 120 to 224 sites, with the screened hybrid HSE06, r²SCAN with 1/ε∞ of exact exchange (DD-r²SCAN), the middle-range hybrid HISS and plain r²SCAN. Each has its own band edges and its own curves, along the line between the two charges' minima. A small v is a vacancy. These missed their lab check: half of 16 in HSE06 were 0.12 to 2.3 eV where the measured activation energy is under 0.09, so a high one doesn't show that the real capture is slow."], "members": [{"member": "v_Al", "note": "Its own record has further notes. HSE06's and DD-r²SCAN's rest on an extended curve.", "HSE06": 0.06, "DD-r²SCAN": 0.01, "HISS": 0.02}, {"member": "Mg_Al", "note": "Its own record has further notes. HSE06's and DD-r²SCAN's rest on an extended curve.", "DD-r²SCAN": 0.05}, {"member": "V_Al", "note": "Its own record has further notes.", "HISS": 0.08}, {"member": "Cr_Al", "note": "Its own record has further notes.", "HSE06": 0.05, "DD-r²SCAN": 0.03, "HISS": 0.08, "r²SCAN": 0.06}, {"member": "Fe_Al", "note": "Its own record has further notes.", "HSE06": 0.01, "HISS": 0.01, "r²SCAN": 0.0}, {"member": "Cu_Al", "note": "Its own record has further notes.", "DD-r²SCAN": 0.05, "HISS": 0.09}, {"member": "Zn_Al", "note": "Its own record has further notes. HISS's rests on an extended curve.", "HISS": 0.08}, {"member": "Sb_Al", "note": "+1 is never the stable charge."}, {"member": "Bi_Al", "note": "+1 is never the stable charge."}]}]}